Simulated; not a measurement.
{"formula": "NpNi2Si2", "space_group": "I4/mmm", "property": "optical response and colour of a metal", "method": {"name": "r²SCAN", "program": "dft", "known_error": "In our tests on 21 metals, its reflectance near 633 nm missed the measured one by 4 percentage points in the median, but by 19 to 28 in copper, TiN and AuAl₂, and in an earlier test by 38 in VN."}, "notes": ["The spectrum is that of independent particles, without local fields or spin–orbit coupling. The free electrons' damping isn't calculated, but taken as 0.1 eV. The transitions between bands are smeared by 0.1 eV, and their lifetimes, which would smooth peaks and dips, are left out.", "A reflectance is a flat surface's at normal incidence, and the colour is that of its mirror reflection in daylight. They and ε are means over polarisations. The film is free-standing and has that mean ε, and the sunlight is AM1.5G. The sphere is far smaller than the wavelength, and a value for a range is a mean over photon energy.", "These are the figures of the magnetic order that is given, and can change much with that order. The plasma energy and colour can be far off if the moments are false. Correlation, which makes the electrons of a narrow f band heavier, is left out, so the real plasma energies are probably lower. r²SCAN misplaces the f levels of Np, so the transitions from or to them are unreliable.", "The lowest plasmon is taken as the first energy at which ε₁ rises through zero with an ε₂ under 2, or under 5 if that zero is sharp. The strongest peak of energy loss can lie far higher. Over 8 eV ε₁ often grazes zero, so the plasmon can be many eV wide, and another zero could have counted. Its energy hasn't been tested against measurement.", "The remaining notes are on the crystal's structure and ground state.", "A real form can lie above another if it is made at high pressure or temperature. DFT can also misrank two forms, as r²SCAN puts rutile above anatase, and hcp Co above bcc.", "A partly filled 5f shell has several states in r²SCAN, and a calculation can end in one that is up to 0.1 eV per atom above the lowest, with another gap and another ranking of the magnetic orders. In our tests, r²SCAN's volumes for metals with moments on uranium, plutonium or americium ran from 6% too small to 15% too large.", "The ground state's moments on neptunium are the spins alone, without the orbital moments that spin–orbit coupling brings. The real moments on neptunium, and their order, may be quite different, and in many such metals they vanish.", "DFT can miss strong correlation in the 5f bands of neptunium, so the real states at the Fermi level may be quite different.", "r²SCAN can give a metal moments that are too large, or that the real one lacks, and can choose the wrong order."], "caution": "The crystal's structure or ground state is in some doubt; see the notes after the results.", "structure": {"cell": {"a": 3.948, "c": 9.672}, "sites": [["Np", "2a", 0, 0, 0], ["Ni", "4d", 0, 0.5, 0.25], ["Si", "4e", 0, 0, 0.3725]], "relaxed_in": "r²SCAN", "starting_structure": "a calculated one from the Materials Project"}, "values": {"polarisation_of_plasmon_and_onset": "across c", "lowest_plasmon_eV": 17.47, "interband_onset_eV": null, "reflectance_percent": {"450 nm": 40, "550 nm": 43, "633 nm": 45, "650 nm": 45}, "permittivity_at_633_nm": {"ε1": 1.9, "ε2": 14}, "interband_ε2": {"0.5 eV": 60, "0.75 eV": 44, "1 eV": 27, "1.25 eV": 17, "1.5 eV": 14, "2 eV": 14, "3 eV": 11, "5 eV": 9.4}, "colour_CIELAB": {"L*": 72, "a*": 2, "b*": 4, "C*": 4}, "sunlight_absorbed_by_an_opaque_piece_percent": 47, "daylight_through_a_10_nm_film_percent": 35, "width_of_hyperbolic_range_eV": null, "absorption_of_a_small_sphere_in_water_um2_per_um3": {"400 to 700 nm": 18, "700 to 1350 nm": 8.1}, "mean_interband_ε2_from_800_to_2500_nm": 30}, "ground_state": {"method": "r²SCAN", "program": "dft", "energy_above_hull_meV_per_atom": 17, "magnetic_order": "antiferromagnetic"}, "notes_on_the_results": {"notes": ["The free electrons' plasma energy is 3.77 eV (3.9 across c and 3.5 along c). The plasmon is given for light polarised across c, where the crystal conducts best. That polarisation's ε₁ first rises through zero at 1.63 eV, but with an ε₂ of 13 that is too damped to count as a plasmon. The lowest zero that is sharp, or has little loss, is the plasmon at 17.47 eV.", "For light polarised across c, the ε₂ of the transitions between bands is already over 1 at 0.3 eV, the lowest energy that is looked at, so no onset is given. A clear window, in which it stays under 1 just above the plasmon, is looked for only where the plasmon lies under 5 eV.", "At 633 nm, depending on the polarisation, the reflectance runs from 43 to 48%, a contrast of 4 points by the unrounded values.", "The absorption of a small sphere of it in water has no strong, clear peak between 0.5 and 5 eV, but rises to 41 μm² per μm³ by 5 eV. The sphere's plasmon needs ε₁ near −3.5 and a small ε₂.", "From 6.44 eV to 7.11 eV, ε₁ is negative for one polarisation and positive for another, and that is the widest of several such stretches. But to count as hyperbolic it has to be larger in size than ε₂ in both, and no such range is 0.05 eV wide. Within that stretch it comes nearest at 6.92 eV, where ε is −0.80 + 8.4i across c and 0.95 + 9.1i along c.", "The order of its spins splits polarisations that the structure makes alike, so its contrast between polarisations and any hyperbolic range may owe something to that order, and aren't given as values.", "The remaining notes are on the crystal's structure and ground state.", "The crystal lies 17 meV per atom above another structure of this formula, one built by analogy with a form of NpPt₂Si₂, in space group P4/nmm."]}, "run_times": {"this_property": ["r²SCAN single point with independent-particle optics (10 atoms, 675 k-points, 91 empty bands, spin-polarised): 14 min on 16 vCPUs (AMD EPYC)."]}}